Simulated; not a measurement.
{"formula": "GdRuGe", "space_group": "Pnma", "property": "Mössbauer parameters", "of": {"nucleus": "99Ru"}, "method": {"name": "r²SCAN", "program": "dft", "known_error": "In our tests its isomer shifts missed 11 measured ones by 0.06 mm/s on average, of a range of 1.9."}, "notes": ["The parameters are for atoms at rest. Velocities are for the γ ray of 89.4 keV. The coupling is eQVzz, for the excited level's tabulated quadrupole moment Q of +231 mb (Stone, IAEA, INDC(NDS)-0833, 2021).", "The hyperfine field rests on the calculated magnetic order, leaves out its orbital and dipolar parts, which can be as large, and isn't given as a value. In our tests on two oxides, with parallel spins, it was 0.9 and 2.9 times the measured one.", "The isomer shift is against Ru metal, from the density at the nucleus by a straight line that is fitted to the measured shifts of 11 sites. Four of those are complex ions, which we calculated in salts of our own choice. We haven't compared this nucleus's calculated couplings with measured ones.", "Spin–orbit coupling is left out, which can move the gradients at and beside Gd. In our tests it moved some heavy elements' by next to nothing, and Bi's in Bi₂Se₃ by over half.", "The gradients are those of the magnetic state, whose order, uneven filling of the orbitals or slight distortion can give a site a gradient or an asymmetry that the structure's symmetry forbids.", "The remaining notes are on the crystal's structure and ground state.", "A real form can lie above another if it is made at high pressure or temperature. DFT can also misrank two forms, as r²SCAN puts rutile above anatase, and hcp Co above bcc.", "r²SCAN can choose the wrong magnetic order in a metal."], "caution": "The crystal's structure or ground state is in some doubt; see the notes after the results.", "structure": {"cell": {"a": 7.124, "b": 4.458, "c": 7.155}, "sites": [["Gd", "4c", 0.02, 0.25, 0.1893], ["Ru", "4c", 0.3488, 0.25, 0.9355], ["Ge", "4c", 0.198, 0.25, 0.6072]], "relaxed_in": "r²SCAN", "starting_structure": "a calculated one from the Materials Project"}, "values": {"sites": {"Ru": {"isomer_shift_mm_per_s": -0.37, "quadrupole_coupling_mm_per_s": 0.52, "Vzz_1e21_V_per_m2": 6.72, "asymmetry": 0.25, "Vzz_axis": "at 12° to its shortest bond (to Ge)", "contact_hyperfine_field_T": null}}}, "ground_state": {"method": "r²SCAN", "program": "dft", "energy_above_hull_meV_per_atom": 18, "magnetic_order": "ferromagnetic"}, "notes_on_the_results": {"notes": ["At Ru the calculation gives a contact hyperfine field of −5.0 T, counted as positive along the crystal's net spin moment.", "By Löwdin's projections, Ru's d orbitals hold 7.48 electrons, and dxy + dx²−y² − (dxz + dyz)/2 − dz² is +0.10, with z along the axis of Vzz. These counts move charge from anions to cations, so they compare only between sites with like neighbours, and to about 0.03 electron. A positive imbalance makes Vzz more positive, but uneven p orbitals, which aren't counted, often outweigh it.", "The remaining notes are on the crystal's structure and ground state.", "The crystal lies 18 meV per atom above another structure of this formula, one built by analogy with a form of SmRuGe, in space group P4/nmm."]}, "run_times": {"this_property": ["r²SCAN single point with electric field gradients, 2 runs (12 atoms, spin-polarised): 54 s (400 k-points) and 1.9 min (882 k-points) on 16 vCPUs (AMD EPYC).", "r²SCAN single point (12 atoms, 384 k-points, spin-polarised): 1.7 min on 16 vCPUs (AMD EPYC).", "Together these used 72 vCPU-minutes."]}}